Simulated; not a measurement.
{"formula": "TlGaTe2", "space_group": "I4/mcm", "property": "relaxed structure and ground state", "method": {"name": "PBE+D3", "program": "dft", "in_general": "The crystal is relaxed with density functional theory in a plane-wave PAW code, using PBE+D3, with spin. That is PBE, a GGA functional, with the D3(BJ) correction for dispersion forces. DFT starts from a learned potential's guess (PET-MAD or PET-OMat) where that lies near the starting structure, and from the starting structure too where the guess goes far. A few collinear magnetic orders are tried wherever a moment survives, and the relaxation keeps the starting symmetry unless such an order lowers it. All this is at 0 K, for perfectly ordered crystals, without zero-point energy, spin–orbit coupling or a Hubbard U.", "caveats": ["Spin–orbit coupling, which is left out, may narrow or close this gap. In our tests on 202 insulators with thallium, pooled over methods from PBE and r²SCAN to hybrids and G₀W₀, it took 0.15 eV off the gap in the median, and up to 1.0."]}, "structure": {"cell": {"a": 8.387, "c": 6.815}, "sites": [["Tl", "4a", 0, 0, 0.25], ["Ga", "4b", 0, 0.5, 0.25], ["Te", "8h", 0.1731, 0.6731, 0]], "relaxed_in": "PBE+D3", "starting_structure": "a measured one from the Crystallography Open Database", "before_relaxation": {"space_group": "I4/mcm", "cell": {"a": 8.429, "c": 6.865}, "sites": [["Tl", "4a", 0, 0, 0.25], ["Ga", "4b", 0, 0.5, 0.25], ["Te", "8h", 0.17, 0.67, 0]]}}, "values": {"volume_Å3_per_atom": 29.96, "density_g_per_cm3": 7.33, "formation_energy_eV_per_atom": -0.346, "band_gap_eV": 0.17, "least_direct_gap_eV": 0.33, "magnetic_order": "none"}, "measured": ["Measured at an unlisted temperature: a = 8.429 Å and c = 6.865 Å (Müller et al., Zeitschrift für anorganische und allgemeine Chemie 398, 207, 1973; COD 1527851). The relaxed volume is 1.7% smaller. In the measured cell, the relaxed fractional coordinates put every atom within 0.04 Å of its measured place."], "notes_on_the_results": {"notes": ["Relaxed TlGaTe₂: space group I4/mcm, 8 atoms in the primitive cell, 29.96 Å³ per atom, 7.33 g/cm³", "Neighbours: Tl has 2 Tl at 3.41 Å and 8 Te at 3.54 Å. Ga has 4 Te at 2.67 Å [GaTe₄ tetrahedron, angles 101 to 114°]. Te has 2 Ga at 2.67 Å (79° apart) and 4 Tl at 3.54 Å. The shortest Ga–Ga distance is 3.41 Å.", "Formation energy: −0.346 eV per atom, from hcp Tl (space group P6_3/mmc), α-Ga (space group Cmce) and trigonal Te (space group P3_121).", "Magnetism: no moments survive from a start with parallel spins.", "Band gap (PBE+D3): 0.17 eV, indirect, from the zone-boundary point k = (1, 0, 0) to a point near k = (0.5, 0.5, 0.26). The least direct gap is 0.33 eV, at a point near k = (1, 0, 0.14). Spin–orbit coupling, which is left out, may narrow or close this gap. In our tests on 202 insulators with thallium, pooled over methods from PBE and r²SCAN to hybrids and G₀W₀, it took 0.15 eV off the gap in the median, and up to 1.0. Here k is in the reciprocal axes of the conventional cell."]}, "run_times": {"this_calculation": ["PBE+D3 single point, 3 runs (8 atoms): from 3 s (45 k-points, light settings) to 4 s (45 k-points, spin-polarised, light settings) on 4 vCPUs (AMD EPYC), summing to 11 s.", "PBE+D3 relaxation, 2 runs (8 atoms): 8 s (96 k-points, 6 steps) and 8 s (192 k-points, 4 steps) on 4 vCPUs (AMD EPYC).", "PBE+D3 single point with band energies, 5 runs (8 atoms, 96 k-points): from 4 s (bands at 15 k-points) to 7 s (bands at 60 k-points) on 4 vCPUs (AMD EPYC), summing to 28 s.", "s-dftd3, D3 dispersion energies at several volumes (8 atoms): 1 s on 4 vCPUs (AMD EPYC).", "Together these used 3.7 vCPU-minutes."]}}